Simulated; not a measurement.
{"formula": "Mn(CO3)(SO4)", "space_group": "P2_1/m", "property": "relaxed structure and formation energy", "method": {"name": "r²SCAN+U+rVV10 (U = 1.7 eV on Mn)", "program": "dft", "known_error": "On layered crystals in our tests, it missed measured formation enthalpies by 0.08 eV per atom and volumes by 1.9% on average. Its competing phases and elements may have used any of our builds. Put on one zero, their energies agreed within 0.13 meV per atom in nine of ten, but about one magnetic run in fifty ended in another state."}, "notes": ["A learned potential took the relaxation's first steps, and DFT finished it. No distortion of lower symmetry was looked for, except any that an order of spins or orbitals brings, so the crystal may be unstable against one.", "The hull is built from a list of measured and predicted phases of these elements, in the same method. Most of those were relaxed by a learned potential and then loosely by DFT, which in a few left the potential's cell as it was.", "The energies of the metals with a U, and of O₂, F₂ and Cl₂, each have a shift that is fitted to measured formation enthalpies.", "A label such as O1 counts that element's sites, in the structure's order.", "Our list of phases has no other structure of this formula, so none was compared.", "In our tests on oxides, the gap in r²SCAN with a U missed measured ones by 0.5 eV on average, and was about as often too wide as too narrow.", "r²SCAN+U+rVV10 can choose the wrong magnetic order, or give one to a crystal that really has none."], "caution": "Some of these results are doubtful; see the notes after them.", "values": {"formation_energy_eV_per_atom": -1.435, "energy_above_hull_meV_per_atom": 111, "band_gap_eV": 0.95, "gap_is_direct": false, "least_direct_gap_eV": 0.98, "density_g_per_cm3": 2.97, "volume_Å3_per_atom": 11.8, "magnetic_order": "antiferromagnetic", "kind_of_order_is_decided_in_this_method": true, "net_moment_μB_per_formula_unit": 0.0, "dimensions_of_bonding": 2, "is_polar": false, "nearest_neighbours_Å": {"C–O": 1.2, "S–O": 1.46, "Mn–O": 1.85}, "neighbours": {"Mn": "6 O at 1.85 to 1.99 Å [MnO₆ octahedron, angles 70 to 100°]", "C": "3 O (1 at 1.20, 1 at 1.33 and 1 at 1.34 Å)", "S": "4 O (1 at 1.46 and 3 at 1.48 Å)", "O1 and O4": "1 C at 1.33 to 1.34 Å and 1 Mn at 1.85 to 1.87 Å (C–O–Mn 91 to 92°)", "O2": "1 C at 1.20 Å", "O3, O5 and O6": "1 S at 1.46 to 1.48 Å and 1 Mn at 1.90 to 1.99 Å (S–O–Mn 137 to 155°)"}, "lowest_mixture_of_other_formulas": [{"formula": "Mn2(SO4)3", "space_group": "P2_1/c", "share_of_atoms": 0.567, "formation_energy_eV_per_atom": -1.65, "structure_is_from": "the Materials Project"}, {"formula": "CO2", "space_group": "Pa-3", "share_of_atoms": 0.3, "formation_energy_eV_per_atom": -1.419, "structure_is_from": "the Materials Project"}, {"formula": "MnO2", "space_group": "P4_2/mnm", "share_of_atoms": 0.1, "formation_energy_eV_per_atom": -1.849, "structure_is_from": "the Materials Project"}, {"formula": "O2", "share_of_atoms": 0.033}], "energy_above_that_mixture_meV_per_atom": 111}, "structure": {"cell": {"a": 4.977, "b": 6.097, "c": 7.828, "beta": 96.38}, "sites": [["Mn", "2e", 0.208, 0.25, 0.3081], ["C", "2e", 0.2884, 0.25, 0.0219], ["S", "2e", 0.7355, 0.25, 0.5846], ["O", "2e", 0.0473, 0.25, 0.0807], ["O", "2e", 0.335, 0.25, 0.8749], ["O", "2e", 0.4418, 0.25, 0.5285], ["O", "2e", 0.4726, 0.25, 0.1601], ["O", "2e", 0.8805, 0.25, 0.4322], ["O", "4f", 0.1902, 0.5611, 0.3022]], "relaxed_in": "r²SCAN+U+rVV10 (U = 1.7 eV on Mn)", "before_relaxation": {"source": "a calculated one from the Alexandria database", "space_group": "P2_1/m", "cell": {"a": 5.153, "b": 6.227, "c": 8.504, "beta": 95.28}, "sites": [["Mn", "2e", 0.2123, 0.25, 0.3242], ["C", "2e", 0.2925, 0.25, 0.0496], ["S", "2e", 0.7338, 0.25, 0.5793], ["O", "2e", 0.0584, 0.25, 0.102], ["O", "2e", 0.3368, 0.25, 0.9101], ["O", "2e", 0.4493, 0.25, 0.5304], ["O", "2e", 0.4742, 0.25, 0.171], ["O", "2e", 0.8785, 0.25, 0.4381], ["O", "4f", 0.1948, 0.5635, 0.3156]]}}, "notes_on_the_results": {"notes": ["Through its 6 O, Mn shares an edge with 1 C, and corners with 4 S. Through its 3 O, C shares an edge with 1 Mn. Through its 4 O, S shares corners with 4 Mn.", "The strongest bonds, judged by their lengths, form layers, and the shortest contact between those is O–O at 2.82 Å.", "The formation energy is relative to Mn's fitted energy, graphite, orthorhombic S₈ and O₂'s fitted energy.", "In rougher runs, whose k-points may differ, another magnetic order lies only 1.4 meV per Mn above the one that is given, and has a gap in r²SCAN+U+rVV10 that is about 0.4 eV wider.", "Occupations of the d shells' natural orbitals, out of 1 for each spin, with U = 1.7 eV on Mn: Mn, majority 0.99 × 3, 0.64, 0.43 and minority 0.31, 0.26, 0.13, 0.11, 0.07.", "The band gap is indirect, from the zone-boundary point k = (0, 0, 0.5) to the zone-boundary point k = (0.5, 0, −0.5). The least direct gap lies at Γ. Here k is in the reciprocal axes of the conventional cell."]}, "run_times": {"relaxation_and_ground_state": ["The learned potential PET-OMat, first guess at the structure, which DFT may not use (20 atoms): 15 s on 4 vCPUs (AMD EPYC).", "r²SCAN+U+rVV10 single point, 24 runs: from 8 s (20 atoms, 36 k-points, spin-polarised) to 32 s (20 atoms, 192 k-points, spin-polarised) on 16 vCPUs, summing to 5.9 min.", "r²SCAN+U+rVV10 search for the lowest filling of the orbitals (20 atoms, 12 k-points, spin-polarised, light settings): 67 s on 4 vCPUs (AMD EPYC).", "r²SCAN+U+rVV10 relaxation, 6 runs (20 atoms, spin-polarised): from 16 s (90 k-points, 2 steps) to 51 s (144 k-points, 12 steps) on 16 vCPUs (AMD EPYC), summing to 3.2 min.", "r²SCAN+U+rVV10 single point with band energies, 2 runs (20 atoms, 180 k-points, spin-polarised): 32 s (bands at 35 k-points) and 49 s (bands at 169 k-points) on 16 vCPUs (AMD EPYC).", "Together these used 2.9 vCPU-hours."]}}